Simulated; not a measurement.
{"formula": "Na3US4", "space_group": "P2/c", "property": "effective masses", "method": {"name": "r²SCAN without spin–orbit coupling or phonons, as the bare bands' conductivity masses, averaged over each edge's carriers at 300 K", "program": "The DFT code and BoltzTraP2 26.3.1"}, "notes": ["A carrier's mass is the harmonic mean over directions.", "The distance to the next band is the least at one k-point, among the states within 0.1 eV of the edge.", "The moments are held in their order, which a real crystal may have lost at 300 K. Another order, even of nearly the same energy, can halve or double a heavy mass.", "Values are capped at 50 mₑ. A heavier mass is only rough, and the interpolation's noise can make it far too light.", "In reality an actinide's 5f bands are much changed by spin–orbit coupling and by correlation, which are left out, so the figures for any edge that is made of them are only a rough guide.", "The remaining notes are on the crystal's structure and ground state.", "A partly filled 5f shell has several states in r²SCAN, and a calculation can end in one that is up to 0.1 eV per atom above the lowest, with another gap and another ranking of the magnetic orders.", "The ground state's moments on uranium are the spins alone, without the orbital moments that spin–orbit coupling brings. The real moments on uranium, and their order, may be quite different, or they may vanish.", "r²SCAN puts the filled 5f levels of uranium too high and the empty ones too low, so the real gap may be much wider than r²SCAN's.", "With spin–orbit coupling a gap in r²SCAN is usually too narrow, so it needn't be nearer the real one than the gap without.", "r²SCAN can choose the wrong magnetic order, or give one to a crystal that really has none."], "caution": "Some of these results are doubtful; see the notes after them.", "structure": {"cell": {"a": 6.974, "b": 8.058, "c": 6.914, "beta": 110.09}, "sites": [["Na", "2e", 0, 0.1101, 0.25], ["Na", "2e", 0, 0.6305, 0.25], ["Na", "2f", 0.5, 0.8805, 0.25], ["U", "2f", 0.5, 0.3642, 0.25], ["S", "4g", 0.2621, 0.1463, 0.0243], ["S", "4g", 0.2816, 0.3938, 0.4987]], "relaxed_in": "r²SCAN", "starting_structure": "a calculated one from the Alexandria database"}, "values": {"electron_mass_mₑ": "over 50", "electron_masses_by_direction_mₑ": {"along c": 32, "along b": "over 50", "normal to the bc plane": "over 50"}, "electron_density_of_states_mass_mₑ": 19, "effective_density_of_conduction_states_at_300_K_per_cm3": 2.1e+21, "distance_to_the_next_conduction_band_of_its_spin_eV": 0.0, "hole_mass_mₑ": "over 50", "hole_masses_by_direction_mₑ": {"along b": "over 50", "at 8° from [101]": "over 50", "at 8° from [10−1]": "over 50"}, "hole_density_of_states_mass_mₑ": 27, "effective_density_of_valence_states_at_300_K_per_cm3": 3.6e+21, "distance_to_the_next_valence_band_of_its_spin_eV": 0.0}, "ground_state": {"method": "r²SCAN", "program": "dft", "energy_above_hull_meV_per_atom": 0, "magnetic_order": "antiferromagnetic"}, "notes_on_the_results": {"notes": ["Electrons: 32.2 mₑ along c, 360 along b and 780 normal to the bc plane, with a harmonic mean of 86. Their density-of-states mass, with all bands and valleys, is 19.0 mₑ. At the edge's own wavevector, the next band of its spin lies 0.05 eV higher. Among the states within 0.1 eV of the edge, that vertical distance falls to zero.", "Holes: 380 mₑ along b, 410 at 8° from [101] and 590 at 8° from [10−1], with a harmonic mean of 440. Their density-of-states mass, with all bands and valleys, is 27.4 mₑ. At the edge's own wavevector, the next band of its spin lies 0.03 eV lower. Among the states within 0.1 eV of the edge, that vertical distance falls to zero.", "HSE06 puts a band edge in another valley, so the masses may differ from these.", "The gap of these bands, 1.25 eV, is well under HSE06's, 2.52, so their edges may be other states than the real ones, or have other shapes.", "The magnetic cell is twice as large as the crystal's primitive cell. That folds the bands, so the next band can be the same one, brought from another wavevector.", "A check of the slopes at some points suggests that the interpolation makes the holes about 10% too heavy."], "on_the_method": {"known_error": "We have no test on magnets or on bands as narrow as its electrons' and holes', whose masses depend strongly on the functional, and whose real carriers often hop as small polarons."}}, "run_times": {"this_property": ["r²SCAN single point with band energies, 5 runs (32 atoms, 63 k-points, spin-polarised): from 44 s (bands at 2 k-points) to 5.0 min (bands at 320 k-points) on 16 vCPUs (Intel Xeon), summing to 12 min.", "BoltzTraP2, band interpolation and Boltzmann transport (32 atoms, 24 bands, 41 irreducible k-points): 4 s on 4 vCPUs (AMD EPYC).", "Together these used 3.2 vCPU-hours."]}}